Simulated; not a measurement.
{"film": "amorphous In–Zn oxide (In:Zn = 1:1)", "defect": "one added O", "series": "Added O atoms in amorphous In–Zn oxide (In:Zn = 1:1), from site to site", "method": "Plane-wave PAW DFT in our DFT code, at the one k-point (¼, ¼, ¼) and at the film's own fixed lattice. r²SCAN found the structures, with the middle of a smooth cutoff at 330 eV in the searches and then at 540 eV. HSE06, DD-PBE0 and HISS are single points at those structures, at 510 eV. DD-PBE0 has 1/ε∞ = 0.248 of exact exchange, by the film's calculated ε∞, and HISS is a double range-separated hybrid. An even number of electrons was relaxed without spin, and then tested for a lower magnetic state in r²SCAN, but in the hybrids only at a peroxide's saddles with a narrow gap. \"HSE06, relaxed\" is no single point, but has each structure converged again in HSE06. At each charge DFT relaxed starting structures about the site. Where a first round of those gave a form of the wanted sort, with an even number of electrons, a learned potential proposed more. The lowest form of that sort was taken, which needn't be the lowest in the cell. Where hops were searched, it then settled, step by step, into any lower minimum that it reaches with its charge kept, either over less than 0.2 eV or, if that minimum is no hop away, by a way no higher than its lowest hop. The film wasn't annealed about it. At −2 the added O is an oxide ion like the rest, and is taken to be the one that is left over when all O are matched to the perfect film's sites by the least movement. At 0 two O are bonded, as a peroxide. The first starts lay within about 3.5 Å of the chosen O, and were followed wherever they relaxed to. The charge −1, which has one hole within 4.2 Å of the added O, was searched from their forms. A single hole counts as trapped if two atoms have at least 0.45 of its spin in r²SCAN, by Hirshfeld's moments. r²SCAN tends to spread a hole, and to distort the film too little about it. It may find none where a hybrid would, and the hybrids' single points may bind one too weakly. That, or a missed form, would make the correlation energy U too low. So a hole was also relaxed in HSE06 directly, with the metals pushed back from one O near the defect, and the spin set there. It began from r²SCAN's lowest minimum, or from the form with no hole, and r²SCAN's starts may include its result. In \"HSE06, relaxed\", levels and comparisons between sites take the lower of the two forms, unless that hole went over 4.2 Å away. Where it's over 0.1 eV the lower, those comparisons leave out the other methods' values that involve this charge, as a film's means always do. They leave out those values in every method where HSE06's hole didn't stay at the defect, and r²SCAN's lies over 0.2 eV above one that spread or went elsewhere. A formation energy has the Fermi level at the same method's conduction edge, counts O from ½O₂ at rest, and has Kumagai and Oba's correction for a charge's images. A level (q/q′) is the Fermi level at which those charges' lowest forms tie. Unless they say otherwise, levels are counted from the same method's conduction edge in the perfect cell, with its atoms at rest, so a positive one is in the band. The valence edge is that cell's highest filled level, and a level under it means that the holes would rather be in the band. Two charges' forms may lie at different places, and what is calculated from both then includes the energy of that move. The edges are from a 2×2×2 mesh through Γ. Electrons that spread over more than a quarter of the atoms are the band's, and give no value. Atoms' charges and spins, lengths and harmonic wavenumbers are r²SCAN's, the last with all but the defect's own atoms held. A free energy adds the ideal gases, those atoms' modes and an O₂'s spin states, less the chosen O's three modes for each O of the film that those atoms include or replace, and no other change in the film's vibrations or edges. To see whether the glass itself had relaxed, each of r²SCAN's forms was undone and relaxed, which can miss a gain. A form one hop away wasn't, and may include one. It's the end of a hop that was recorded, and others may end lower. In, Ga and Zn count as bonded to O, F or N within 2.65, 2.35 and 2.5 Å, and to Cl within 0.35 more. Two anions are bonded within 2.1 Å, or 2.3 with Cl. A metal's count of O leaves out an added O₂. Its bond to O is broken or made if it passes that length by 0.15 Å on both sides. Coordinates are in Å from the middle of the defect's anions, or from the O that has most of a lone hole, as are a form's distances to the chosen site and to other forms. The film's change leaves out any atom that is added or taken out, with its bonds.", "film's_making": "The film is modelled by 7 cubic, periodic and stoichiometric cells of 162 atoms, with no surface and no hydrogen of their own. A learned potential cooled each from a melt, at 10 K/ps from 1,900 to 700 K, at no pressure. 5 more of this film's cells were dropped for beginning to crystallise. r²SCAN relaxed the cells to zero pressure, though a cube keeps a shear stress of about 1 GPa, and aged them: it put a vacancy (neutral, and +2) or a proton at each O, or a hydride beside each metal atom, relaxed, undid that and relaxed again, and kept any form that was over 0.04 eV lower with no O–O or metal–metal bond. A wider search can still find lower ones. A sputtered or ALD film isn't made so, and its structure may differ.", "known_errors": "At 30 sites of ten such defects in three compositions, r²SCAN's search was repeated with up to twice the starts and other random shakes. Of their 55 forms, 51 kept their energy within 0.05 eV. The other four differed by 0.3 to 0.5 eV (20 to 35% of r²SCAN's mean gap), two each way, so a search can miss a lower form. In cells four times as large, relaxed again in r²SCAN at the lower cutoff and with no new search, 55 formation energies moved by 0.13 eV, and 39 levels by 0.12 (root mean squares; both about 9% of that gap). Those of charged added O, of two holes and of two trapped electrons moved by up to 0.5. At the same structures, 16 r²SCAN levels differed in VASP by 0.04 eV, and 47 formation energies by 0.08 (root mean squares; 3 and 6% of that gap). From each method's conduction edge, 27 two-electron levels of added O, and of N, F or Cl in an O's place, lay on average 0.60 eV higher in r²SCAN than in the RPA with G₀W₀'s edge, and 0.42 higher in HSE06 (20 and 14% of G₀W₀'s gap). DD-PBE0's and HISS's differed from the RPA's by 2 and 4% of it (root mean squares).", "lab_check": "No energy or level of this defect in an amorphous film was compared with a measurement, so those and their trends with composition are unchecked. We found no sound measured energy of a peroxide of In, Ga or Zn. In crystals, the enthalpies of making Li₂O₂, SrO₂ and BaO₂ from their metals' oxides and O₂ were compared with measured ones, at 298 K and with r²SCAN's harmonic modes. HSE06's were too high by 0.29 eV for each added O (a root mean square; 49% of their size), which misses our bar of 0.2 eV, DD-PBE0's by 49%, HISS's by 41% and r²SCAN's by 27%. HSE06's changes between metals were off by 17% of the measured changes, within our bar of 50%. HSE06's gap of amorphous InGaZnO₄ is 21% under measured ones, and DD-PBE0's and HISS's are 8 to 9% over.", "cell": {"atoms": "In36 Zn36 O90", "side_Å": 12.76, "film's_density_g/cm³": 6.32}, "site": "cell 4, site 126, an O that was chosen at random, apart from its cell's others", "cell's_gap_eV": {"r²SCAN": 0.91, "HSE06": 1.94, "DD-PBE0": 2.61, "HISS": 2.85, "HSE06, relaxed": 2.01}, "calculated_static_permittivity_in_the_correction": 14.6, "charges": [{"charge": "0", "starting_structures": "48", "it_is": "a peroxide ion", "bonds": ["O–O at 1.500 Å"], "its_anions": [{"atom": "O", "its_metals_(and_how_many_O_each_has)": "Zn at 1.97 Å (6 O), In at 2.33 Å (6 O), In at 2.40 Å (6 O)", "Bader_charge_e": -0.72}, {"atom": "O", "its_metals_(and_how_many_O_each_has)": "In at 2.17 Å (6 O), Zn at 2.35 Å (6 O), In at 2.38 Å (6 O)", "Bader_charge_e": -0.72}], "from_the_chosen_site_Å": 3.06, "film's_change": {"furthest_move": "O by 0.94 Å", "move_over_0.5_Å": "2 O", "bonds_broken": "1 In–O and 2 Zn–O", "bonds_made": "1 In–O and 1 Zn–O"}, "atoms_within_3.5_Å_xyz": "O -0.58 -0.21 0.42; O 0.58 0.21 -0.42; Zn 0.43 0.63 1.89; In 0.22 -0.66 -2.37; O 0.73 -2.47 -0.81; In -1.15 -2.45 0.10; In 2.47 -1.20 -0.06; In -2.75 0.06 -0.58; O -1.68 -1.37 -1.87; O 0.42 2.57 1.22; O 1.72 -1.40 1.86; O -2.11 1.94 -1.00; Zn 0.85 2.52 -1.88; O -0.11 1.34 -3.04; O 2.48 -0.64 -2.15", "its_own_atoms'_wavenumbers_cm⁻¹": [845, 471, 409, 359, 268, 213], "formation_energy_eV": {"r²SCAN": 0.67, "HSE06": 0.84, "DD-PBE0": 0.83, "HISS": 0.69, "HSE06, relaxed": 0.83}, "to_add_for_a_free_energy_eV": {"against": "0.2 bar of O₂"}}, {"charge": "−1", "starting_structures": "7", "its_anions": [{"atom": "O", "its_metals_(and_how_many_O_each_has)": "Zn at 2.09 Å (5 O), Zn at 2.13 Å (6 O), Zn at 2.13 Å (5 O), In at 2.18 Å (6 O)", "Bader_charge_e": -1.04, "spin": 0.44}], "atoms_with_at_least_0.1_of_the_hole's_spin": [{"atom": "O", "its_metals_(and_how_many_O_each_has)": "Zn at 2.09 Å (5 O), Zn at 2.13 Å (6 O), Zn at 2.13 Å (5 O), In at 2.18 Å (6 O)", "Bader_charge_e": -1.04, "spin": 0.44, "is_the_defect's_own_atom": true}, {"atom": "O", "its_metals_(and_how_many_O_each_has)": "Zn at 1.96 Å (5 O), Zn at 2.09 Å (5 O), In at 2.12 Å (6 O), Zn at 2.35 Å (5 O)", "Bader_charge_e": -1.09, "spin": 0.34, "from_the_first_Å": 2.41, "is_the_defect's_own_atom": false}], "from_the_chosen_site_Å": 5.43, "film's_change": {"furthest_move": "O by 1.04 Å", "move_over_0.5_Å": "1 O", "bonds_broken": "1 Zn–O", "bonds_made": "2 Zn–O"}, "atoms_within_3.5_Å_xyz": "O 0.00 0.00 0.00; Zn 1.29 1.58 -0.46; Zn 0.85 -0.75 -1.80; Zn -1.40 1.56 0.39; In 0.22 -1.81 1.19; O 0.45 2.00 1.27; O 0.30 -2.56 -0.92; O 2.53 0.25 -1.09; O 0.33 1.62 -2.28; O -2.01 -1.81 0.92; O -0.10 -0.53 2.92; O -2.57 0.95 -1.17; O -0.79 -1.02 -3.01; Zn -3.21 -0.80 -0.51; O 2.34 -2.25 1.03; O -2.51 1.24 2.03; In 1.39 1.16 2.99", "formation_energy_eV": {"r²SCAN": 0.39, "HSE06": 0.74, "DD-PBE0": 0.44, "HISS": 0.38, "HSE06, relaxed": 0.68}, "of_which_the_images'_correction_in_r²SCAN_eV": 0.09, "the_hole_as_it_relaxed_in_HSE06_directly,_with_that_method's_lengths_and_spins": {"its_anions": [{"atom": "O", "its_metals_(and_how_many_O_each_has)": "Zn at 2.14 Å (5 O), In at 2.17 Å (6 O), Zn at 2.17 Å (5 O), Zn at 2.18 Å (6 O)", "spin": 0.56}], "atoms_with_at_least_0.1_of_the_hole's_spin": [{"atom": "O", "its_metals_(and_how_many_O_each_has)": "Zn at 2.14 Å (5 O), In at 2.17 Å (6 O), Zn at 2.17 Å (5 O), Zn at 2.18 Å (6 O)", "spin": 0.56, "is_the_defect's_own_atom": true}, {"atom": "O", "its_metals_(and_how_many_O_each_has)": "Zn at 1.96 Å (5 O), Zn at 2.06 Å (5 O), In at 2.10 Å (6 O)", "spin": 0.37, "from_the_first_Å": 2.29, "is_the_defect's_own_atom": false}], "from_the_chosen_site_Å": 5.38, "from_the_other_charges'_forms_Å": {"0": 5.5, "−2": 0.1}, "film's_change": {"furthest_move": "O by 0.90 Å", "move_over_0.5_Å": "1 O"}, "formation_energy_eV": {"HSE06, relaxed": 0.68}}}, {"charge": "−2", "starting_structures": "48", "it_is": "an oxide ion", "its_anions": [{"atom": "O", "its_metals_(and_how_many_O_each_has)": "Zn at 1.95 Å (4 O), Zn at 2.01 Å (6 O), Zn at 2.05 Å (5 O), In at 2.11 Å (6 O)", "Bader_charge_e": -1.28}], "from_the_chosen_site_Å": 5.49, "film's_change": {"furthest_move": "O by 1.27 Å", "move_over_0.5_Å": "1 O and 2 Zn", "bonds_broken": "2 Zn–O", "bonds_made": "3 Zn–O"}, "atoms_within_3.5_Å_xyz": "O 0.00 0.00 0.00; Zn -1.44 1.28 0.32; Zn 0.75 -0.67 -1.74; Zn 1.15 1.66 -0.35; In 0.13 -1.74 1.18; O 0.25 2.28 1.42; O 2.47 0.40 -1.04; O 0.21 -2.58 -0.91; O 0.22 1.72 -2.21; O -2.12 -1.72 0.95; O -0.18 -0.44 2.93; O -2.68 1.00 -1.20; O -0.89 -0.96 -3.01; O 2.26 -2.19 1.06; Zn -3.34 -0.76 -0.51; In 1.29 1.24 2.98; O -2.56 1.32 1.95", "its_own_atoms'_wavenumbers_cm⁻¹": [553, 488, 327], "highest_filled_Kohn–Sham_level,_where_it's_over_the_valence_edge_and_lies_at_the_defect,_from_the_conduction_edge_eV": {"r²SCAN": -0.42, "HSE06": -1.49, "DD-PBE0": -2.16, "HISS": -2.37, "HSE06, relaxed": -1.55}, "formation_energy_eV": {"r²SCAN": -0.01, "HSE06": -0.07, "DD-PBE0": -0.67, "HISS": -0.97, "HSE06, relaxed": -0.13}, "of_which_the_images'_correction_in_r²SCAN_eV": 0.34, "to_add_for_a_free_energy_eV": {"against": "0.2 bar of O₂", "100 °C": 0.39}}], "between_the_charges'_forms_in_r²SCAN_Å": {"0 and −1": 5.5, "0 and −2": 5.6, "−1 and −2": 0.1}, "levels_from_the_conduction_edge_eV": {"(0/−2)": {"r²SCAN": -0.34, "HSE06": -0.45, "DD-PBE0": -0.75, "HISS": -0.83, "HSE06, relaxed": -0.48}, "(0/−1)": {"r²SCAN": -0.28, "HSE06": -0.09, "DD-PBE0": -0.38, "HISS": -0.3, "HSE06, relaxed": -0.15}, "(−1/−2)": {"r²SCAN": -0.41, "HSE06": -0.82, "DD-PBE0": -1.12, "HISS": -1.35, "HSE06, relaxed": -0.81}}, "those_levels_over_the_valence_edge_eV": {"(0/−2)": {"r²SCAN": 0.56, "HSE06": 1.48, "DD-PBE0": 1.86, "HISS": 2.02, "HSE06, relaxed": 1.53}, "(0/−1)": {"r²SCAN": 0.63, "HSE06": 1.84, "DD-PBE0": 2.22, "HISS": 2.55, "HSE06, relaxed": 1.86}, "(−1/−2)": {"r²SCAN": 0.5, "HSE06": 1.12, "DD-PBE0": 1.49, "HISS": 1.49, "HSE06, relaxed": 1.19}}, "correlation_energy_U,_the_second_electron's_level_less_the_first's_eV": {"r²SCAN": -0.13, "HSE06": -0.72, "DD-PBE0": -0.73, "HISS": -1.05, "HSE06, relaxed": -0.67}, "stablest_of_these_charges_at_the_conduction_edge,_before_any_hop": {"r²SCAN": "−2", "HSE06": "−2", "DD-PBE0": "−2", "HISS": "−2", "HSE06, relaxed": "−2"}, "those_methods_agree_on_it": true, "note_on_the_runs": "A run of rough relaxations has up to four, with the time of all and the steps of the longest.", "run_times": ["rough r²SCAN relaxations of a search, in our DFT code, 37 runs (162 to 163 atoms): 108 to 1,779 s each on 4 vCPUs (AMD EPYC, Intel Xeon).", "relaxations with a learned potential, and not DFT, 2 runs (163 atoms): 7 to 8 s each on one shared H100.", "r²SCAN relaxation and single point, in our DFT code, 3 runs (163 atoms): 293 to 617 s each on 8 vCPUs (AMD EPYC 9755).", "single points in HSE06, DD-PBE0, HISS, with the search for lower states, in our DFT code, 3 runs (163 atoms): 36 to 122 s each on one H100.", "HSE06 relaxation and single point, in our DFT code, 4 runs (163 atoms): 22 to 66 s each on one H100.", "r²SCAN force constants by finite differences, in our DFT code, 3 runs (162 to 163 atoms): 260 to 716 s each on 8 vCPUs (AMD EPYC, AMD EPYC 9755).", "the molecule O₂ in each method, in our DFT code (2 atoms): 44 s on one H200.", "rough r²SCAN relaxations of a search, in our DFT code (162 atoms): 11 s on one H200.", "r²SCAN relaxation and single point, in our DFT code (162 atoms): 17 s on one H200.", "single points in HSE06, DD-PBE0, HISS, with the search for lower states, in our DFT code (162 atoms): 47 s on one H200.", "HSE06 relaxation and single point, in our DFT code (162 atoms): 29 s on one H200.", "single points in r²SCAN, HSE06, DD-PBE0, HISS, with the search for lower states, in our DFT code (162 atoms): 127 s on one H200.", "single points in HSE06, with the search for lower states, in our DFT code (162 atoms): 40 s on one H200."]}